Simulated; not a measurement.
{"formula": "BaLa3Au4", "space_group": "Pm", "property": "Mössbauer parameters", "of": {"nucleus": "197Au"}, "method": {"name": "r²SCAN", "program": "dft", "known_error": "Those of linear gold(I) were 11 to 38% too small, and those of square-planar gold(III) up to 1.9 mm/s off, most of all where the measured one is near zero."}, "notes": ["Spin–orbit coupling is left out, which can move the gradients at and beside Au. In our tests it moved some heavy elements' by next to nothing, and Bi's in Bi₂Se₃ by over half.", "The line was fitted to shifts from −1.47 to +2.45 mm/s, so one outside that range may be further off."], "structure": {"cell": {"a": 6.022, "b": 4.936, "c": 7.757, "beta": 93.14}, "sites": [["Ba", "1a", 0, 0, 0], ["La", "1a", 0.2012, 0, 0.4943], ["La", "1b", 0.495, 0.5, 0.1253], ["La", "1b", 0.7025, 0.5, 0.6163], ["Au", "1a", 0.4971, 0, 0.8409], ["Au", "1a", 0.68, 0, 0.3574], ["Au", "1b", 0, 0.5, 0.2896], ["Au", "1b", 0.2116, 0.5, 0.7503]], "relaxed_in": "r²SCAN", "starting_structure": "a calculated one from the Open Quantum Materials Database"}, "values": {"sites": {"Au1": {"isomer_shift_mm_per_s": null, "quadrupole_splitting_mm_per_s": -2.47, "Vzz_1e21_V_per_m2": -23.3, "asymmetry": 0.05, "Vzz_axis": "along b"}, "Au2": {"isomer_shift_mm_per_s": null, "quadrupole_splitting_mm_per_s": 1.36, "Vzz_1e21_V_per_m2": 12.1, "asymmetry": 0.62, "Vzz_axis": "at 78° to its shortest bond (to La)"}, "Au3": {"isomer_shift_mm_per_s": null, "quadrupole_splitting_mm_per_s": 1.84, "Vzz_1e21_V_per_m2": 16.4, "asymmetry": 0.58, "Vzz_axis": "at 56° to its shortest bond (to La)"}, "Au4": {"isomer_shift_mm_per_s": null, "quadrupole_splitting_mm_per_s": 1.67, "Vzz_1e21_V_per_m2": 15.5, "asymmetry": 0.26, "Vzz_axis": "at 83° to its shortest bond (to Au)"}}}, "ground_state": {"method": "r²SCAN", "program": "dft", "energy_above_hull_meV_per_atom": 36, "magnetic_order": "none"}, "notes_on_the_results": {"notes": ["The parameters are for atoms at rest. Velocities are for the γ ray of 77.3 keV. The splitting has the sign of eQVzz, for the ground level's tabulated quadrupole moment Q of +547 mb (Stone, IAEA, INDC(NDS)-0833, 2021). A site's number counts its element's sites in the structure's order.", "At Au1 the isomer shift comes out as +6.97 mm/s.", "At Au2 the isomer shift comes out as +7.00 mm/s.", "At Au3 the isomer shift comes out as +7.13 mm/s.", "At Au4 the isomer shift comes out as +7.01 mm/s.", "By Löwdin's projections in the DFT code, Au1's d orbitals hold 9.62 electrons, and dxy + dx²−y² − (dxz + dyz)/2 − dz² is +0.01, with z along the axis of Vzz; Au3's d orbitals hold 9.59 electrons, and dxy + dx²−y² − (dxz + dyz)/2 − dz² is −0.02, with z along the axis of Vzz; Au4's d orbitals hold 9.60 electrons, and dxy + dx²−y² − (dxz + dyz)/2 − dz² is −0.01, with z along the axis of Vzz. These counts move charge from anions to cations, so they compare only between sites with like neighbours, and to about 0.03 electron. A positive imbalance makes Vzz more positive, but uneven p orbitals, which aren't counted, often outweigh it.", "The isomer shift is against a source in Pt, from the density at the nucleus by a straight line that is fitted to the measured shifts of 12 sites. It misses those by nearly a fifth of their range, so the shift isn't given as a value."]}, "run_times": {"this_property": ["r²SCAN single point with electric field gradients (8 atoms, 1,728 k-points): 85 s on 16 vCPUs (Intel Xeon).", "r²SCAN single point with electric field gradients on a coarser k-mesh as a check (8 atoms, 840 k-points): 4.4 min on 4 vCPUs (Intel Xeon).", "r²SCAN single point (8 atoms, 392 k-points): 31 s on 16 vCPUs (AMD EPYC).", "Together these used 48 vCPU-minutes."]}}